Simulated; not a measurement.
{"formula": "TlMnGeCl6", "space_group": "P312", "property": "relaxed structure and formation energy", "method": {"name": "r²SCAN+U+rVV10 (U = 1.7 eV on Mn)", "program": "our DFT code", "known_error": "On oxides and halides with a U in our tests, it missed measured formation enthalpies by 0.03 eV per atom and volumes by 2% on average. Its competing phases and elements may have used any of our builds. Put on one zero, their energies agreed within 0.13 meV per atom in nine of ten, but about one magnetic run in fifty ended in another state."}, "notes": ["The values with spin–orbit coupling rest on a further run, with no atom moved and the spins started along c. All the others leave it out. In our tests on six compounds, our DFT code and VASP differed by 0.01 eV per atom on average in the coupling's effect on the formation energy.", "The hull is built from a list of measured and predicted phases of these elements, in the same method. Most of those were relaxed by a learned potential and then loosely by DFT, which in a few left the potential's cell as it was.", "The energies of the metals with a U, and of O₂, F₂ and Cl₂, each have a shift that is fitted to measured formation enthalpies.", "The formation energy is relative to hcp Tl, Mn's fitted energy, diamond Ge and Cl₂'s fitted energy.", "Our list of phases has no other structure of this formula, so none was compared.", "Its gap is called direct or indirect in the zone of the magnetic cell, which is twice as large as the crystal's primitive cell and folds its bands.", "In our tests on five chlorides and bromides, the gap in r²SCAN with a U was up to 1.5 eV too narrow.", "r²SCAN+U+rVV10 can choose the wrong magnetic order, or give one to a crystal that really has none."], "caution": "Some of these results are doubtful; see the notes after them.", "structure": {"cell": {"a": 6.475, "c": 6.894}, "sites": [["Tl", "1a", 0, 0, 0], ["Mn", "1d", "1/3", "2/3", 0.5], ["Ge", "1f", "2/3", "1/3", 0.5], ["Cl", "6l", 0.3732, 0.0073, 0.2933]], "relaxed_in": "r²SCAN+U+rVV10 (U = 1.7 eV on Mn)", "before_relaxation": {"source": "a calculated one from the Alexandria database", "space_group": "C2", "cell": {"a": 6.773, "b": 11.991, "c": 6.794, "beta": 92.48}, "sites": [["Tl", "2a", 0, 0, 0], ["Mn", "2b", 0, 0.3381, 0.5], ["Ge", "2b", 0, 0.6877, 0.5], ["Cl", "4c", 0.1192, 0.4715, 0.7103], ["Cl", "4c", 0.1585, 0.2018, 0.6925], ["Cl", "4c", 0.1728, 0.8206, 0.7169]]}}, "values": {"formation_energy_eV_per_atom": -1.144, "energy_above_hull_meV_per_atom": 123, "band_gap_eV": 0.45, "gap_is_direct": false, "least_direct_gap_eV": 0.58, "density_g_per_cm3": 3.61, "volume_Å3_per_atom": 27.81, "magnetic_order": "antiferromagnetic", "kind_of_order_is_decided_in_this_method": true, "net_moment_μB_per_formula_unit": 0.0, "formation_energy_with_spin_orbit_eV_per_atom": -1.123, "band_gap_with_spin_orbit_eV": 0.43, "dimensions_of_bonding": 3, "is_polar": false, "nearest_neighbours_Å": {"Ge–Cl": 2.47, "Mn–Cl": 2.53, "Tl–Cl": 3.13}, "neighbours": {"Tl": "6 Cl at 3.13 Å [TlCl₆ octahedron, angles 83 to 98°]", "Mn": "6 Cl at 2.53 Å [MnCl₆ octahedron, angles 82 to 96°]", "Ge": "6 Cl at 2.47 Å [GeCl₆ octahedron, angles 84 to 96°]", "Cl": "1 Ge at 2.47 Å, 1 Mn at 2.53 Å (Ge–Cl–Mn 97°) and 1 Tl at 3.13 Å"}, "shortest_distances_of_other_pairs_Å": {"Mn–Ge": 3.74}, "lowest_mixture_of_other_formulas": [{"formula": "GeCl4", "space_group": "P2_1/c", "share_of_atoms": 0.278, "formation_energy_eV_per_atom": -1.065, "structure_is_from": "the Materials Project"}, {"formula": "TlGeCl3", "space_group": "P2_1/m", "share_of_atoms": 0.278, "formation_energy_eV_per_atom": -1.033, "structure_is_from": "Alexandria"}, {"formula": "TlMnCl3", "space_group": "Pnma", "share_of_atoms": 0.278, "formation_energy_eV_per_atom": -1.48, "structure_is_from": "the Materials Project"}, {"formula": "MnCl2", "space_group": "R-3m", "share_of_atoms": 0.167, "formation_energy_eV_per_atom": -1.635, "structure_is_from": "the Materials Project"}], "energy_above_that_mixture_meV_per_atom": 123}, "notes_on_the_results": {"notes": ["A learned potential took the first steps in at least one of the crystal's relaxations, and DFT finished the one that gave this structure. No distortion of lower symmetry was looked for, except any that an order of spins or orbitals brings, so the crystal may be unstable against one.", "The crystal's relaxation began in space group C2 with 9 atoms in the primitive cell, and ended within 0.03 Å of the higher symmetry of space group P312.", "Through its 6 Cl, Tl shares corners with 6 Mn and 6 Ge. Through its 6 Cl, Mn shares edges with 3 Ge, and corners with 6 Tl. Through its 6 Cl, Ge shares edges with 3 Mn, and corners with 6 Tl.", "Occupations of the d shells' natural orbitals, out of 1 for each spin, with U = 1.7 eV on Mn: Mn, majority 1.00 × 2, 0.99 × 3 and minority 0.10, 0.09, 0.03 × 3.", "The electrons with a U may settle in several states, and this is the lowest that a search found in this cell.", "Spin–orbit coupling changes the gap by at most a third, and on average narrows the direct gaps by under a third of the least one, so the bands are taken not to be inverted by it."]}, "run_times": {"relaxation_and_ground_state": ["The learned potential PET-OMat, first guess at the structure, which DFT may not use (9 atoms): 7 s on 4 vCPUs (Intel Xeon).", "Our DFT code, r²SCAN+U+rVV10 single point, 8 runs (9 atoms, spin-polarised): from 15 s (3×3×3 k-mesh, light settings) to 28 s (72 k-points, light settings) on 4 vCPUs (Intel Xeon), summing to 3.2 min.", "Our DFT code, r²SCAN+U+rVV10 single point, 19 runs (spin-polarised): from 6 s (18 atoms, 40 k-points, light settings) to 25 s (18 atoms, 54 k-points, light settings) on 16 vCPUs, summing to 3.9 min.", "Our DFT code, r²SCAN+U+rVV10 search for the lowest filling of the orbitals, 2 runs (9 atoms, 12 k-points, spin-polarised, light settings): 28 to 32 s each on 4 vCPUs (Intel Xeon).", "Our DFT code, r²SCAN+U+rVV10 search for the lowest filling of the orbitals (18 atoms, 9 k-points, spin-polarised, light settings): 50 s on 16 vCPUs (Intel Xeon).", "Our DFT code, r²SCAN+U+rVV10 relaxation, 13 runs (spin-polarised): from 14 s (18 atoms, 72 k-points, 2 steps) to 16 min (36 atoms, 48 k-points, 14 steps) on 16 vCPUs, summing to 24 min.", "Our DFT code, r²SCAN+U+rVV10 single point, 13 runs (spin-polarised): from 8 s (18 atoms, 12 k-points, light settings) to 2.4 min (18 atoms, 96 k-points) on 16 vCPUs (Intel Xeon), summing to 8.3 min.", "Our DFT code, r²SCAN+U+rVV10 relaxation, 3 runs (18 atoms, spin-polarised): from 35 s (48 k-points, 2 steps) to 46 s (42 k-points, 6 steps) on 16 vCPUs (Intel Xeon), summing to 2.0 min.", "Our DFT code, r²SCAN+U+rVV10 single point with band energies, 4 runs (18 atoms, spin-polarised): from 41 s (30 k-points, bands at 15 k-points) to 2.7 min (96 k-points, bands at 50 k-points) on 16 vCPUs (Intel Xeon), summing to 7.4 min.", "Our DFT code, r²SCAN+U+rVV10+SOC single point with band energies, 2 runs (18 atoms, 30 k-points): 11 min (bands at 15 k-points) and 65 min (with a search for the band edges over many further k-points) on 16 vCPUs (Intel Xeon).", "Together these used 33 vCPU-hours."]}}